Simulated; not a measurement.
{"formula": "LiGd2RuO6", "space_group": "P2_1/c", "property": "refractive index and optical absorption", "method": {"name": "r²SCAN by independent particles, moved to HSE06's gap, without excitons, local fields, phonons or spin–orbit coupling", "program": "dft", "known_error": "We have no test on magnets, and in our tests on 54 other crystals with direct gaps over 1.2 eV, it missed the refractive index measured below the gap by 3% on average."}, "notes": ["In a magnet one shift for all transitions is crude, and those within an ion's own shell, which colour many such crystals, are missing. r²SCAN misplaces the f levels of Gd, so the transitions from or to them are unreliable.", "The onsets share the error of HSE06's gap. In our one test on a magnet of a 4d or 5d metal HSE06's gap was about 2 eV wider than the measured one, and in 44 magnetic insulators of 3d metals it missed by 0.7 eV on average.", "The remaining notes are on the crystal's structure and ground state.", "r²SCAN can choose the wrong magnetic order, or give one to a crystal that really has none."], "caution": "The crystal's structure or ground state is in some doubt; see the notes after the results.", "values": {"refractive_index_at_long_wavelengths": 2.32, "electronic_permittivity": 5.37, "refractive_index_at_589_nm": 2.45, "refractive_index_at_589_nm_by_polarisation": {"at 9° from c": 2.42, "nearly perpendicular to the bc plane": 2.45, "along b": 2.49}, "birefringence_at_long_wavelengths": 0.057, "birefringence_at_589_nm": 0.061, "abbe_number": null, "onset_of_direct_absorption_at_1_per_μm_eV": 2.71, "onset_above_band_gap_eV": 0.14, "onset_of_direct_absorption_at_10_per_μm_eV": 3.11, "direct_absorption_at_589_nm_per_μm": 0, "efficiency_of_an_ideal_solar_cell_0.5_μm_thick_by_direct_absorption_percent": 8.2}, "structure": {"cell": {"a": 5.321, "b": 5.72, "c": 9.21, "beta": 124.69}, "sites": [["Li", "2a", 0, 0, 0], ["Gd", "4e", 0.2296, 0.0769, 0.7488], ["Ru", "2d", 0.5, 0, 0.5], ["O", "4e", 0.1478, 0.1812, 0.4488], ["O", "4e", 0.2668, 0.7083, 0.442], ["O", "4e", 0.3646, 0.0365, 0.2555]], "relaxed_in": "r²SCAN", "starting_structure": "a calculated one from the Materials Project"}, "ground_state": {"method": "r²SCAN", "program": "dft", "energy_above_hull_meV_per_atom": 0, "magnetic_order": "antiferromagnetic"}, "notes_on_the_results": {"notes": ["Every transition is moved up by 1.30 eV, which makes the least direct gap 2.66 eV, as in HSE06. The band gap in HSE06 is 2.57 eV, and without phonons nothing is absorbed between the two.", "The transition across r²SCAN's least direct gap is weak: its Kane energy 2|p|²/m is 0.02 eV, as a mean over polarisations. Several states lie at each end, and the Kane energy is summed over those at one end. The first transition at that point whose mean Kane energy is 1 eV or more lies 1.22 eV higher.", "The polarisations' onsets lie close together: their spread, from where one reaches 1 per μm to where all do, is 0.05 eV.", "Up to 10 eV, the mean ε₂, smoothed by 0.1 eV, has peaks of 1.9 at 3.2 eV, 6.9 at 4.1 eV and 5.9 at 7.5 eV.", "The mean index rises by 0.1541 from 656 to 486 nm, for an Abbe number of 9.4, which doesn't count, since the crystal absorbs at or near those wavelengths.", "Sunlight (AM1.5G) offers 5.4 mA/cm² above the band gap of 2.57 eV, of which a film 500 nm thick on a mirror, with no reflection at its front, absorbs 3.9 by direct transitions. With only the radiative loss of a perfect absorber with that gap, a film's efficiency would be 8.2%.", "The remaining notes are on the crystal's structure and ground state.", "Without a U, the gap in r²SCAN of a compound with moments on an open d shell can be several times too narrow.", "The ground state leaves out spin–orbit coupling, which is strong on Ru, and can change or remove the moments, and with them the order and any gap."]}, "run_times": {"this_property": ["HSE06 single point with band energies (40 atoms, 18 k-points, bands at 8 k-points, spin-polarised): 63 s on 32 vCPUs (Intel Xeon).", "r²SCAN single point with independent-particle optics (40 atoms, 96 k-points, 404 bands, k·p interpolation between the k-points, spin-polarised): 7.7 min on 16 vCPUs (Intel Xeon).", "r²SCAN single point with independent-particle optics (40 atoms, 96 k-points, 1 k-point for the optics, 166 empty bands, spin-polarised): 68 s on 16 vCPUs (AMD EPYC).", "Together these used 2.9 vCPU-hours."]}}